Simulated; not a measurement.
{"formula": "YGe2", "space_group": "Cmmm", "property": "surface energy and work function", "of": {"face": "(1 1 0)", "termination": "half a plane of Ge, with Ge at 0.40 Å and Ge at 0.59 Å beneath it as cut"}, "method": {"name": "r²SCAN on a slab", "program": "dft", "known_error": "In our r²SCAN tests, work functions were 0.2 eV too low on average and up to 0.7 (37 faces of 16 crystals), and five elements' mean surface energies within 21% of measurement; compounds' are untested."}, "notes": ["The surface stress is rough: in our test on one face of a metal, it went from 0.8 to 1.9 N/m with the mesh and the thickness.", "The cut leaves half of one plane on each side, and a face that ends in a whole plane can have very different values.", "The cut breaks 28.2 Y–Ge (2.98 to 3.46 Å) and 4.7 Ge–Ge (2.50 to 2.83 Å) bonds per nm², for the two new faces together.", "The slab is bare and stoichiometric. A learned potential (PET-OMat) chose its cut and starting positions, from which r²SCAN relaxed it, with its middle held. A reconstruction may have been missed, and no other thickness was tried."], "caution": "The crystal's structure or ground state is in some doubt; see the notes after the results.", "values": {"surface_energy_J_per_m2": 1.06, "work_function_eV": 4.06, "tensile_surface_stress_averaged_over_directions_N_per_m": 0.8, "outer_atoms_move_out_from_slab_middle_A": {"Ge": -0.07}}, "structure": {"cell": {"a": 4.051, "b": 31.938, "c": 3.961}, "sites": [["Y", "4i", 0, 0.4299, 0], ["Y", "4j", 0, 0.3126, 0.5], ["Ge", "2a", 0, 0, 0], ["Ge", "2c", 0.5, 0, 0.5], ["Ge", "4i", 0, 0.1478, 0], ["Ge", "4i", 0, 0.2271, 0], ["Ge", "4j", 0, 0.0995, 0.5]], "relaxed_in": "r²SCAN", "starting_structure": "a calculated one from the Materials Cloud three-dimensional crystals database, as copied in the data set Massive Atomic Diversity", "slab": {"atoms": 72, "thickness_A": 12.1, "surface_cell": {"a": 3.96, "b": 32.19, "gamma": 90.0}}}, "ground_state": {"method": "r²SCAN", "program": "dft", "energy_above_hull_meV_per_atom": 75, "magnetic_order": "none"}, "notes_on_the_results": {"notes": ["Another cut of this face gives 1.05 J/m², as the mean of its two sides.", "Another cut of this face gives 1.06 J/m², as the mean of its two sides.", "The remaining notes are on the crystal's structure and ground state.", "Another structure of this formula, one built by analogy with a form of TmGe₂, in space group Cmcm, lies 42 meV per atom below the crystal."]}, "run_times": {"this_property": ["The learned potential PET-OMat, first guess at the structure, which DFT may not use (12 atoms): 9 s on 4 vCPUs (Intel Xeon).", "The learned potential PET-OMat, screening and relaxations of candidate slabs, 3 runs (at most 112 atoms): from 44 s (1 face) to 7.9 min (15 faces) on 16 vCPUs, summing to 9.8 min.", "r²SCAN relaxation in a fixed cell, 5 runs (cell with vacuum): from 42 s (12 atoms, 90 k-points, 4 steps) to 32 min (72 atoms, 20 k-points, 6 steps) on 16 vCPUs, summing to 78 min.", "r²SCAN single point, 9 runs: from 26 s (12 atoms, 196 k-points, cell with vacuum) to 17 min (72 atoms, 28 k-points, cell with vacuum) on 16 vCPUs, summing to 30 min.", "Together these used 31 vCPU-hours.", "These runs were for 5 cuts of its faces together."]}}